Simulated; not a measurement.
{"formula": "C4H16N2O10", "space_group": "P-1", "property": "orbital make-up of the electronic states", "method": {"name": "r²SCAN+rVV10, with Löwdin's projections of the states", "program": "our DFT code", "known_error": "In our tests on 61 crystals, our DFT code and VASP agreed within 0.05 eV on a centre and 1 point on a share nine times in ten, but another choice of orbitals often changes a share by 10 to 60% of itself, and typically moves a centre by 0.1 eV, or by 0.3 for an early metal's d and 0.7 for a metal's p."}, "notes": ["Our DFT code projects the states on free atoms' orbitals, made orthogonal by Löwdin's method, and our own script averages over energy, so counts and shares are approximate.", "A shell's centre is the mean energy of the middle 80% of its filled states, over all its element's atoms, and its marks are the means around their 10% and 90% points. Its count includes its share of the bonds, so a formally empty shell has one too.", "What a shell has below the lowest energy that is counted, as in the 2s bands of N, O and F, is left out, so its count can be short.", "Energies are from the valence-band top, and states are counted down to −12 eV. A shell may have gaps between its marks, so its centre is a mean and needn't be a level. Weight in a distant band can pull a mark far out, and the centre too.", "The shares of the highest filled and the lowest empty state are means over any states that are degenerate with them. Those within 0.3 eV can differ, since a flatter band nearby can outweigh that state.", "The rest of the states lies in shells that aren't named, such as most elements' outer s, or in no orbital, as between the atoms.", "The remaining notes are on the crystal's structure and ground state.", "In a crystal of molecules, the gap in r²SCAN+rVV10 was typically 35 to 45% narrower than by G₀W₀ in our tests."], "values": {"filled_shells": {"C 2p": {"electrons_per_atom": 2.3, "centre_eV": -5.74, "lower_mark_eV": -8.7, "upper_mark_eV": -2.8}, "H 1s": {"electrons_per_atom": 0.4, "centre_eV": -6.61, "lower_mark_eV": -8.9, "upper_mark_eV": -3.3}, "O 2p": {"electrons_per_atom": 4.6, "centre_eV": -3.7, "lower_mark_eV": -7.7, "upper_mark_eV": -0.8}, "N 2p": {"electrons_per_atom": 3.8, "centre_eV": -7.41, "lower_mark_eV": -9.0, "upper_mark_eV": -4.3}}, "shares_within_0.3_eV_of_the_valence_band_top_percent": {"O 2p": 96, "N 2p": 1, "H 1s": 1, "C 2p": 1, "the rest": 1}, "shares_within_0.3_eV_of_the_conduction_band_bottom_percent": {"O 2p": 57, "C 2p": 15, "H 1s": 10, "the rest": 17}, "shares_of_the_highest_filled_state_percent": {"O 2p": 96, "N 2p": 1, "C 2p": 1, "H 1s": 1, "the rest": 1}, "shares_of_the_lowest_empty_state_percent": {"O 2p": 54, "C 2p": 18, "H 1s": 12, "the rest": 16}}, "structure": {"cell": {"a": 7.041, "b": 7.936, "c": 9.473, "alpha": 79.72, "beta": 73.2, "gamma": 88.38}, "sites": [["C", "2i", 0.1015, 0.2135, 0.1264], ["C", "2i", 0.1732, 0.0414, 0.0869], ["C", "2i", 0.3077, 0.7295, 0.4501], ["C", "2i", 0.3648, 0.5619, 0.3956], ["H", "2i", 0.0489, 0.7671, 0.8836], ["H", "2i", 0.1042, 0.699, 0.1998], ["H", "2i", 0.0955, 0.2156, 0.2422], ["H", "2i", 0.0935, 0.0591, 0.6832], ["H", "2i", 0.1922, 0.4425, 0.6599], ["H", "2i", 0.1508, 0.751, 0.4602], ["H", "2i", 0.2036, 0.4634, 0.0768], ["H", "2i", 0.2307, 0.2471, 0.4588], ["H", "2i", 0.2108, 0.3805, 0.9228], ["H", "2i", 0.3287, 0.7256, 0.5601], ["H", "2i", 0.3479, 0.8393, 0.956], ["H", "2i", 0.3808, 0.3266, 0.0147], ["H", "2i", 0.3505, 0.988, 0.3547], ["H", "2i", 0.4386, 0.1089, 0.6356], ["H", "2i", 0.4588, 0.8543, 0.2363], ["H", "2i", 0.5017, 0.6324, 0.7629], ["O", "2i", 0.0847, 0.5729, 0.2306], ["O", "2i", 0.098, 0.9116, 0.1852], ["O", "2i", 0.1196, 0.4497, 0.7668], ["O", "2i", 0.1755, 0.1295, 0.4681], ["O", "2i", 0.2194, 0.0442, 0.6032], ["O", "2i", 0.2978, 0.4271, 0.4898], ["O", "2i", 0.2984, 0.0365, 0.9639], ["O", "2i", 0.384, 0.7183, 0.9425], ["O", "2i", 0.47, 0.566, 0.2639], ["O", "2i", 0.4913, 0.7526, 0.7829], ["N", "2i", 0.2328, 0.3552, 0.0278], ["N", "2i", 0.426, 0.8751, 0.3443]], "relaxed_in": "r²SCAN+rVV10", "starting_structure": "a measured one from the Crystallography Open Database"}, "ground_state": {"method": "r²SCAN+rVV10", "program": "our DFT code", "energy_above_hull_meV_per_atom": 358, "magnetic_order": "none"}, "notes_on_the_results": {"notes": ["The remaining notes are on the crystal's structure and ground state.", "Its volume ends 6% smaller than in the measured structure from which it began. The calculation leaves out thermal and zero-point expansion."]}, "run_times": {"this_property": ["Our DFT code, r²SCAN+rVV10 single point with density of states (64 atoms, 48 k-points, 441-point k-mesh for the density of states): 3.7 min on 16 vCPUs (Intel Xeon)."]}}